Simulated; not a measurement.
{"series": "Loss of SiMe3 from Ti(SiMe3)Z3 as a radical, in the gas", "what_changes": "the ligand Z, which stays", "about": "These values are gathered from the members' own records, and the series may have further members that aren't given here. A pair of members is compared in the methods that have both. The methods disagree on it if two put it in opposite orders, each by more than any stated margin, and it's otherwise too close to tell if one is within that margin. Signs are counted likewise. A percentage is null where the mean size is within the margin. Agreement between methods doesn't show that they're right.", "quantities": [{"quantity": "the reaction's enthalpy at 298 K, in kJ/mol", "methods_and_checks": ["Single points, in Gaussian bases, on PBE0-D3(BJ) structures, with shared vibrational and spin–orbit terms. CCSD(T) is in a triple-zeta basis, with MP2's correction to quadruple zeta. A member may never have been made. The check that follows covers only the members that are marked as within it. On 30 measured transition metals' bond enthalpies (nearly all to F, Cl or methyl, and none of them to Zr or Hf), ωB97M-V is off by a mean of 18 kJ/mol (4.8%), and passes the marks that were set beforehand."], "members": [{"member": "Ti(SiMe3)4 (Z = SiMe3, trimethylsilyl)", "ωB97M-V": 197.3, "PBE0-D3(BJ)": 193.1, "r²SCAN-D4": 188.4, "ωB97M(2)": 219.5}, {"member": "Ti(SiMe3)Cl3 (Z = Cl)", "ωB97M-V": 181.0, "PBE0-D3(BJ)": 175.8, "r²SCAN-D4": 183.6, "ωB97M(2)": 192.4, "CCSD(T)": 198.4}, {"member": "Ti(SiMe3)(NMe2)3 (Z = NMe2, dimethylamido)", "ωB97M-V": 225.5, "PBE0-D3(BJ)": 221.5, "r²SCAN-D4": 223.9, "ωB97M(2)": 242.5, "CCSD(T)": 248.6}, {"member": "Ti(SiMe3)(OMe)3 (Z = OMe, methoxo)", "ωB97M-V": 192.2, "PBE0-D3(BJ)": 189.2, "r²SCAN-D4": 195.7, "ωB97M(2)": 202.7, "CCSD(T)": 207.7}], "agreement": {"margin": 4.0, "all methods": {"on_each_member's_sign": {"agree": 4, "disagree": 0}, "on_each_pair's_order": {"agree": 5, "disagree": 1}}, "PBE0-D3(BJ) against ωB97M-V": {"on_each_member's_sign": {"agree": 4, "disagree": 0}, "on_each_pair's_order": {"agree": 5, "disagree": 0, "too_close_to_tell": 1}, "mean_difference": -4.1, "mean_absolute_difference_as_percent_of_the_mean_size": 2.1, "mean_absolute_difference_in_changes_between_members_as_percent_of_their_mean_size": 4.9}, "r²SCAN-D4 against ωB97M-V": {"on_each_member's_sign": {"agree": 4, "disagree": 0}, "on_each_pair's_order": {"agree": 5, "disagree": 1}, "mean_difference": -1.1, "mean_absolute_difference_as_percent_of_the_mean_size": 2.1, "mean_absolute_difference_in_changes_between_members_as_percent_of_their_mean_size": 29.9}, "ωB97M(2) against ωB97M-V": {"on_each_member's_sign": {"agree": 4, "disagree": 0}, "on_each_pair's_order": {"agree": 6, "disagree": 0}, "mean_difference": 15.3, "mean_absolute_difference_as_percent_of_the_mean_size": 7.7, "mean_absolute_difference_in_changes_between_members_as_percent_of_their_mean_size": 29.4}, "CCSD(T) against ωB97M-V": {"on_each_member's_sign": {"agree": 3, "disagree": 0}, "on_each_pair's_order": {"agree": 3, "disagree": 0}, "mean_difference": 18.7, "mean_absolute_difference_as_percent_of_the_mean_size": 9.4, "mean_absolute_difference_in_changes_between_members_as_percent_of_their_mean_size": 17.1}}}, {"quantity": "the length of the bond that breaks, in Å", "methods_and_checks": ["Relaxed in PBE0-D3(BJ), in the DFT code. On 33 measured gas-phase bond lengths, PBE0-D3(BJ) is off by a mean of 0.009 Å (0.5%), and passes the marks that were set beforehand."], "members": [{"member": "Ti(SiMe3)4 (Z = SiMe3, trimethylsilyl)", "PBE0-D3(BJ)": 2.682}, {"member": "Ti(SiMe3)Cl3 (Z = Cl)", "PBE0-D3(BJ)": 2.562}, {"member": "Ti(SiMe3)(NMe2)3 (Z = NMe2, dimethylamido)", "PBE0-D3(BJ)": 2.604}, {"member": "Ti(SiMe3)(OMe)3 (Z = OMe, methoxo)", "PBE0-D3(BJ)": 2.571}]}]}